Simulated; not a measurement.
{"formula": "Cr3O4", "space_group": "I4_1/amd", "property": "band gap and magnetic moments under pressure", "method": {"name": "r²SCAN+U (U = 1 eV on Cr), from cells of slightly less and more volume with the shape and atoms relaxed, at 0 K", "program": "dft", "known_error": "In our tests of r²SCAN on nine mostly stiff crystals without moments, the gap's dE/d ln V was on average 1.0 eV from the measured one and its dE/dP 7 meV per GPa, though a soft crystal's error per GPa can be many times that, and those tests say nothing of a magnet's slopes."}, "notes": ["The remaining notes are on the crystal's structure and ground state.", "In our tests on oxides, the gap in r²SCAN with a U missed measured ones by 0.5 eV on average, and was about as often too wide as too narrow.", "r²SCAN+U can choose the wrong magnetic order, or give one to a crystal that really has none."], "caution": "Some of these results are doubtful; see the notes after them.", "structure": {"origin_choice": 2, "cell": {"a": 6.201, "c": 7.571}, "sites": [["Cr", "4a", 0, 0.75, 0.125], ["Cr", "8d", 0, 0, 0.5], ["O", "16h", 0, 0.0443, 0.2391]], "relaxed_in": "r²SCAN+U (U = 1 eV on Cr)", "starting_structure": "a calculated one from the Open Quantum Materials Database"}, "values": {"gap_slope_with_pressure_meV_per_GPa": null, "gap_slope_with_log_volume_eV": null, "least_direct_gap_slope_with_log_volume_eV": null, "log_moment_slope_with_log_volume": 0.17, "hydrostatic_bulk_modulus_GPa": 154}, "ground_state": {"method": "r²SCAN+U", "program": "dft", "energy_above_hull_meV_per_atom": 81, "band_gap_eV": 1.42, "magnetic_order": "antiferromagnetic", "kind_of_order_is_decided_in_this_method": false}, "notes_on_the_results": {"notes": ["With 2% less and more volume (steps of 0.02 in ln V), and the shape and atoms relaxed, in the same magnetic order, the pressure changes by +3.16 and −3.00 GPa, which is a bulk modulus of 154 GPa. Each 1% of volume changes a by 0.12% and c by 0.76%.", "The r²SCAN+U gap changes by +30 meV when squeezed and by −42 meV when stretched. Those make no single slope. The squeezed side alone gives a dE/d ln V of −1.49 eV and the stretched side −2.08, and neither counts as a result.", "The least direct gap changes by +51 meV when squeezed and by −62 meV when stretched. Those make no single slope. The squeezed side alone gives a dE/d ln V of −2.53 eV and the stretched side −3.08, and neither counts as a result.", "The integral of the spin density's size, which is 1.42 μB per atom, changes by −0.33% when squeezed and by +0.33% when stretched, so d ln m/d ln V is 0.17.", "The remaining notes are on the crystal's structure and ground state.", "The lowest calculated mixture of competing phases rests on the fitted energy of Cr, with which that metal's compounds are usually off by 0.1 eV for each of its atoms, and seldom by over 0.3. Alloys and other metal-rich compounds of Cr are left out in r²SCAN+U, and one of them might lower the mixture.", "The magnetic order is undecided, since the states that were compared may fill their orbitals differently.", "In its magnetic order, a distortion shifts atoms by up to 0.03 Å, which is averaged out in the structure that is given."]}, "run_times": {"this_property": ["r²SCAN+U relaxation in a fixed cell, 5 runs (14 atoms, 7×7×7 k-mesh, spin-polarised): from 25 s (2 steps) to 91 s (4 steps) on 16 vCPUs, summing to 4.3 min.", "r²SCAN+U single point with band energies, 3 runs (14 atoms, 7×7×7 k-mesh, bands at 60 k-points, spin-polarised): 15 to 17 s each on 16 vCPUs (AMD EPYC), summing to 47 s.", "Together these used 81 vCPU-minutes."]}}